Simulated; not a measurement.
{"formula": "MgAg3Al2", "space_group": "P6_3/mmc", "property": "Bader charges", "method": {"name": "r²SCAN, with Bader's analysis of the density", "program": "our DFT code", "known_error": "In our tests on over 100 crystals, our DFT code's and VASP's mean charges of an element differed by 0.01 e in the median, and by about 0.3 e at most, in perchlorates, where our DFT code's match a calculation with all the electrons."}, "notes": ["Sites are numbered by element in the order of the structure's list, and are given only where an element's atoms differ by 0.05 e or more.", "A Bader charge is not an oxidation state: in a salt it's usually smaller, and in an alloy it also counts how the atoms share the space.", "Our own script averages the atoms' charges, and gives any maximum of the density on a bond between two like atoms of a non-metal or metalloid to those atoms.", "Electrons between the atoms, as in an electride, count as an atom's unless the density has a maximum there."], "values": {"mean_charges_e": {"Mg": 1.61, "Ag": -1.08, "Al": 0.81}, "charges_of_unlike_sites_e": {"Ag1": -0.58, "Ag2": -1.32}, "mean_basin_volumes_Å3": {"Mg": 6.0, "Ag": 23.1, "Al": 13.9}}, "structure": {"cell": {"a": 4.541, "c": 11.54}, "sites": [["Mg", "2b", 0, 0, 0.25], ["Ag", "2a", 0, 0, 0], ["Ag", "4f", "1/3", "2/3", 0.1258], ["Al", "4f", "1/3", "2/3", 0.6136]], "relaxed_in": "r²SCAN", "starting_structure": "a calculated one from the Alexandria database"}, "ground_state": {"method": "r²SCAN", "program": "our DFT code", "energy_above_hull_meV_per_atom": 62, "magnetic_order": "none"}, "run_times": {"this_property": ["Our DFT code, r²SCAN single point with Bader charges (12 atoms, 605 k-points): 60 s on 4 vCPUs (Intel Xeon)."]}}